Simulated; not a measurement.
{"formula": "TiCoSb", "space_group": "F-43m", "property": "the elastic constants, and the bulk, shear and Young's moduli, in HSE06", "method": {"name": "small strains in HSE06, starting from the crystal as relaxed in HSE06", "program": "dft", "run_in": "HSE06", "as_run": ["The DFT code strained the relaxed crystal in HSE06. Its stresses are corrected for a coarse k-mesh by runs of r²SCAN."], "in_general": "The crystal is relaxed in HSE06, with D3 dispersion if its ground state is in HSE06+D3 or has layers, chains or molecules, and strained slightly along each independent direction, in its magnetic order. Each cell's atoms are relaxed on a coarse k-mesh, and r²SCAN's change of stress on a fine one corrects for that, except in magnetic, correlated or nearly gapless insulators. The moduli are Hill's means at 0 K. The DFT code relaxes the crystal and each strained cell's atoms, and gives the stresses. Our own scripts combine them and fit the constants."}, "notes": ["The DFT code strained the relaxed crystal in HSE06. Its stresses are corrected for a coarse k-mesh by runs of r²SCAN."], "values": {"bulk_modulus_in_HSE06_in_GPa": 164, "shear_modulus_in_HSE06_in_GPa": 88, "Young's_modulus_in_HSE06_in_GPa": 223}, "structure": {"cell": {"a": 5.815}, "sites": [["Ti", "4a", 0, 0, 0], ["Co", "4c", 0.25, 0.25, 0.25], ["Sb", "4b", 0.5, 0.5, 0.5]], "relaxed_in": "HSE06", "starting_structure": "a calculated one from the Materials Project"}, "notes_on_the_results": {"notes": ["Elastic constants in GPa (atoms relaxed under strains of about 1%): C₁₁ = 305, C₁₂ = 93.2, C₄₄ = 77.3.", "A polycrystal, by Hill's mean: bulk modulus 164 GPa, shear modulus 87.6 GPa, Young's modulus 223 GPa, Poisson's ratio 0.27.", "Held at the hybrid's lattice and not its own, and with its atoms relaxed, r²SCAN gives a bulk modulus of 168 GPa and a shear modulus of 89.1 GPa."]}, "run_times": {"this_calculation": ["r²SCAN relaxation in a fixed cell for the elastic constants, 3 runs (3 atoms, 7×7×7 k-mesh): from 5 s (1 step) to 9 s (3 steps) on 4 vCPUs (AMD EPYC), summing to 23 s.", "HSE06 relaxation in a fixed cell for the elastic constants, 2 runs (3 atoms, 5×5×5 k-mesh, 3 steps): 7 s each on 16 vCPUs (Intel Xeon).", "r²SCAN single point for the elastic constants, 4 runs (3 atoms): from 4 s (5×5×5 k-mesh) to 7 s (7×7×7 k-mesh) on 4 vCPUs, summing to 22 s.", "Together these used 6.7 vCPU-minutes."]}}